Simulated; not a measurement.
{"formula": "NiPdGe2", "space_group": "Pmc2_1", "property": "plasma frequency and Fermi velocity", "method": {"name": "r²SCAN", "program": "The DFT code and BoltzTraP2 26.3.1", "known_error": "In our tests on 28 metals, its plasma frequencies missed the measured ones by 13% in the median and were mostly too high, most of all in the magnets Fe and FeSn, at 1.7 and 2.6 times the measured."}, "notes": ["BoltzTraP2 interpolated the bands from 720 irreducible k-points. The sums over the Fermi surface are at 300 K, without spin–orbit coupling. The plasma frequency is Drude's, unscreened. All electrons are taken to have one mean free path λ, which isn't calculated. Correlations that make electrons heavier are left out."], "structure": {"cell": {"a": 3.486, "b": 6.07, "c": 5.558}, "sites": [["Ni", "2a", 0, 0.0535, 0], ["Pd", "2b", 0.5, 0.4357, 0.0059], ["Ge", "2a", 0, 0.3111, 0.3204], ["Ge", "2b", 0.5, 0.1481, 0.6949]], "relaxed_in": "r²SCAN", "starting_structure": "a calculated one from the Materials Project"}, "values": {"plasma_frequency_eV": 4.86, "rms_fermi_velocity_1e5_m_per_s": 7.0, "resistivity_times_mean_free_path_1e-16_ohm_m2": 15.2, "lowest_plasma_frequency_eV": 4.18, "highest_plasma_frequency_eV": 5.2, "resistivity_times_mean_free_path_along_best_axis_1e-16_ohm_m2": 12.6, "resistivity_times_mean_free_path_along_worst_axis_1e-16_ohm_m2": 20.8}, "ground_state": {"method": "r²SCAN", "program": "dft", "energy_above_hull_meV_per_atom": 12, "magnetic_order": "none"}, "notes_on_the_results": {"notes": ["The plasma frequency is 5.20 eV along c, 5.13 along a and 4.18 along b, with a root mean square of 4.86. On their own k-mesh, these sums have 0.27 states per eV and atom at the Fermi level.", "The resistivity times λ is 12.6 × 10⁻¹⁶ Ω m² along c, 14.2 along a and 20.8 along b, with a harmonic mean of 15.2."]}, "run_times": {"this_property": ["r²SCAN single point with band energies (8 atoms, 400 k-points, bands at 117 k-points): 31 s on 4 vCPUs (AMD EPYC).", "r²SCAN single point with band energies, 4 runs (8 atoms, 400 k-points): from 18 s (bands at 295 k-points) to 24 s (bands at 320 k-points) on 16 vCPUs (AMD EPYC), summing to 83 s.", "BoltzTraP2, band interpolation and Boltzmann transport, 3 runs (8 atoms): from 10 s (5 bands, 295 irreducible k-points) to 18 s (6 bands, 720 irreducible k-points) on 4 vCPUs (AMD EPYC), summing to 44 s.", "Together these used 27 vCPU-minutes."]}}